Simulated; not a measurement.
{"formula": "C10H12O4", "space_group": "P-1", "property": "band gap under pressure", "method": {"name": "r²SCAN+rVV10, from cells of slightly less and more volume with the shape and atoms relaxed, at 0 K", "program": "dft", "known_error": "In our tests of r²SCAN on nine mostly stiff crystals without moments, the gap's dE/d ln V was on average 1.0 eV from the measured one and its dE/dP 7 meV per GPa, though a soft crystal's error per GPa can be many times that."}, "notes": ["Its molecules, chains or layers are only weakly bound to one another, so the modulus, and any slope per GPa, is rough."], "caution": "The crystal's structure or ground state is in some doubt; see the notes after the results.", "structure": {"cell": {"a": 5.848, "b": 7.281, "c": 11.222, "alpha": 93.4, "beta": 91.65, "gamma": 105.1}, "sites": [["C", "2i", -0.0096, 0.1903, 0.4379], ["C", "2i", 0.0518, 0.757, 0.9811], ["C", "2i", 0.081, 0.7447, 0.4468], ["C", "2i", 0.1466, 0.7009, 0.8696], ["C", "2i", 0.2168, 0.2508, 0.4059], ["C", "2i", 0.2901, 0.2858, 0.9071], ["C", "2i", 0.3038, 0.1961, 0.2955], ["C", "2i", 0.3733, 0.7789, 0.8426], ["C", "2i", 0.4012, 0.7492, 0.3246], ["C", "2i", 0.4687, 0.7282, 0.7335], ["H", "2i", 0.0285, 0.5938, 0.809], ["H", "2i", 0.1452, 0.9052, 0.6208], ["H", "2i", 0.1956, 0.3103, 0.827], ["H", "2i", 0.1839, 0.092, 0.2333], ["H", "2i", 0.2914, 0.1363, 0.9064], ["H", "2i", 0.3427, 0.3491, 0.4685], ["H", "2i", 0.3309, 0.813, 0.2512], ["H", "2i", 0.348, 0.5945, 0.3085], ["H", "2i", 0.3507, 0.6225, 0.6715], ["H", "2i", 0.4702, 0.3775, 0.9144], ["H", "2i", 0.4067, 0.201, 0.6659], ["H", "2i", 0.4892, 0.8853, 0.9048], ["O", "2i", 0.0529, 0.3519, 0.6321], ["O", "2i", 0.1616, 0.8726, 0.0593], ["O", "2i", 0.178, 0.3358, 0.0123], ["O", "2i", 0.3162, 0.8047, 0.4365]], "relaxed_in": "r²SCAN+rVV10", "starting_structure": "a measured one from the Crystallography Open Database"}, "values": {"gap_slope_with_pressure_meV_per_GPa": -157, "gap_slope_with_log_volume_eV": 1.96, "least_direct_gap_slope_with_log_volume_eV": 1.96, "hydrostatic_bulk_modulus_GPa": 12.5}, "ground_state": {"method": "r²SCAN+rVV10", "program": "dft", "energy_above_hull_meV_per_atom": 228, "band_gap_eV": 1.87, "magnetic_order": "none"}, "notes_on_the_results": {"notes": ["With 2% less and more volume (steps of 0.02 in ln V), and the shape and atoms relaxed, the pressure changes by +0.27 and −0.23 GPa, which is a bulk modulus of 12.5 GPa. Each 1% of volume changes a by 0.27%, b by 0.47% and c by 0.26%, and the angles too.", "The r²SCAN+rVV10 gap changes by −40 meV when squeezed and by +39 meV when stretched, so dE/d ln V is 1.96 eV and dE/dP is −157.0 meV per GPa.", "The gap stays direct, so the least direct gap has nearly the same slope.", "The remaining notes are on the crystal's structure and ground state.", "Its volume ends 8% smaller than in the measured structure from which it began. The calculation leaves out thermal and zero-point expansion.", "Another structure of this formula, in space group P2_1/c, made of separate C₅H₆O₂ molecules, lies 18 meV per atom below the crystal.", "In our tests on crystals of molecules, so narrow a gap in r²SCAN+rVV10 was typically 25 to 40% narrower than HSE06's, which may itself be too narrow."]}, "run_times": {"this_property": ["r²SCAN+rVV10 relaxation in a fixed cell, 11 runs (52 atoms, 100 k-points): from 23 s (1 step) to 83 s (9 steps) on 16 vCPUs, summing to 10 min.", "r²SCAN+rVV10 single point with band energies, 3 runs (52 atoms, 24 k-points): from 8 s (bands at 37 k-points) to 13 s (bands at 38 k-points) on 16 vCPUs (Intel Xeon), summing to 33 s.", "Together these used 2.9 vCPU-hours."]}}